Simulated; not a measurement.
{"formula": "FeRh6Al5", "space_group": "Cmmm", "property": "plasma frequency and Fermi velocity", "method": {"name": "r²SCAN", "program": "The DFT code and BoltzTraP2 26.3.1", "known_error": "In our tests on 28 metals, its plasma frequencies missed the measured ones by 13% in the median and were mostly too high, most of all in the magnets Fe and FeSn, at 1.7 and 2.6 times the measured."}, "notes": ["BoltzTraP2 interpolated the bands from 5584 irreducible k-points. The sums over the Fermi surface are at 300 K, without spin–orbit coupling. The plasma frequency is Drude's, unscreened. All electrons are taken to have one mean free path λ, which isn't calculated. Correlations that make electrons heavier are left out.", "These are the figures of the magnetic order that is given, and can change much with that order.", "The remaining notes are on the crystal's structure and ground state.", "r²SCAN puts the magnetic metals Cr, Fe and Co too low in energy beside many of their compounds, so one that has been made can seem unstable, most of all where that element is among its competing phases.", "r²SCAN can give a metal moments that are too large, or that the real one lacks, and can choose the wrong order."], "structure": {"cell": {"a": 4.216, "b": 12.657, "c": 5.953}, "sites": [["Fe", "2a", 0, 0, 0], ["Rh", "4l", 0, 0.5, 0.251], ["Rh", "8n", 0, 0.1673, 0.2508], ["Al", "2d", 0, 0, 0.5], ["Al", "4i", 0, 0.3342, 0], ["Al", "4j", 0, 0.3333, 0.5]], "relaxed_in": "r²SCAN", "starting_structure": "a guess, made by putting other elements into another crystal's structure, and relaxing or resizing it with learned potentials"}, "values": {"plasma_frequency_eV": 2.49, "rms_fermi_velocity_1e5_m_per_s": 3.47, "resistivity_times_mean_free_path_1e-16_ohm_m2": 31.9, "lowest_plasma_frequency_eV": 2.02, "highest_plasma_frequency_eV": 2.86, "resistivity_times_mean_free_path_along_best_axis_1e-16_ohm_m2": 27.3, "resistivity_times_mean_free_path_along_worst_axis_1e-16_ohm_m2": 42.3}, "ground_state": {"method": "r²SCAN", "program": "dft", "energy_above_hull_meV_per_atom": 5, "magnetic_order": "antiferromagnetic"}, "notes_on_the_results": {"notes": ["The plasma frequency is 2.86 eV along a, 2.51 along c and 2.02 along b, with a root mean square of 2.49. On their own k-mesh, these sums have 0.26 states per eV and atom at the Fermi level.", "The resistivity times λ is 27.3 × 10⁻¹⁶ Ω m² along a, 29.7 along c and 42.3 along b, with a harmonic mean of 31.9."]}, "run_times": {"this_property": ["r²SCAN single point with band energies, 43 runs (24 atoms, 270 k-points, spin-polarised): from 44 s (bands at 294 k-points) to 76 s (bands at 160 k-points) on 16 vCPUs (AMD EPYC), summing to 45 min.", "BoltzTraP2, band interpolation and Boltzmann transport, 5 runs (24 atoms, 20 bands): from 5 s (56 irreducible k-points) to 28 s (2,032 irreducible k-points) on 4 vCPUs (AMD EPYC), summing to 53 s.", "BoltzTraP2, band interpolation and Boltzmann transport (24 atoms, 20 bands, 5,584 irreducible k-points): 1.9 min on 32 vCPUs (AMD EPYC).", "Together these used 13 vCPU-hours."]}}